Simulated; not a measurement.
{"formula": "Hf3ZrO8", "space_group": "P-1", "property": "quasiparticle band gap", "method": {"name": "G₀W₀ from r²SCAN, without phonons or spin–orbit coupling, but for the values that name the coupling", "program": "dft", "known_error": "In our tests on 47 oxides of early transition metals, G₀W₀ from r²SCAN was nearly always too wide: by 0.3 eV on average against ten band gaps, and by 1.2 against 37 edges of absorption. With Ti, V or Cr that is probably partly because our basis is incomplete."}, "notes": ["For the gap with spin–orbit coupling, each band edge is moved as the coupling moves it in r²SCAN.", "Excitons absorb light below this gap: by some tens of meV in a covalent semiconductor, by up to several tenths of an eV in an oxide, and by 1 to 4 eV where molecular ions or separate groups, such as NO₂⁻ or VO₄³⁻, hold them.", "The DFT code gives the quasiparticle levels, and our own scripts extrapolate them in plane waves and k-points and interpolate them onto a denser mesh of k-points.", "Coordinates of k are in the reciprocal axes of the conventional cell."], "values": {"band_gap_eV": 5.98, "gap_type": "indirect, but nearly direct", "valence_top_at": "Γ", "conduction_bottom_at": "zone-boundary point k = (0.5, 0, 0)", "least_direct_gap_eV": 6.04, "least_direct_gap_at": "near k = (0.44, −0.11, 0)", "numerical_error_eV": 0.09, "quasiparticle_weight_at_valence_top": 0.77, "quasiparticle_weight_at_conduction_bottom": 0.82, "gap_between_the_same_states_in_r²SCAN_eV": 4.43, "gap_between_the_same_states_with_bare_exchange_eV": 14.7, "band_gap_with_spin_orbit_eV": 5.97, "least_direct_gap_with_spin_orbit_eV": 6.04}, "structure": {"cell": {"a": 5.124, "b": 5.304, "c": 10.385, "alpha": 89.94, "beta": 89.92, "gamma": 80.54}, "sites": [["Hf", "2i", 0.2232, 0.2082, 0.4791], ["Hf", "2i", 0.2236, 0.2084, 0.9794], ["Hf", "2i", 0.2244, 0.7089, 0.7712], ["Zr", "2i", 0.224, 0.7088, 0.2711], ["O", "2i", 0.0497, 0.9791, 0.1281], ["O", "2i", 0.0504, 0.4769, 0.1206], ["O", "2i", 0.0526, 0.9777, 0.6284], ["O", "2i", 0.0536, 0.4797, 0.6207], ["O", "2i", 0.4289, 0.3458, 0.8335], ["O", "2i", 0.4303, 0.342, 0.3333], ["O", "2i", 0.4306, 0.844, 0.4175], ["O", "2i", 0.4314, 0.8451, 0.9164]], "relaxed_in": "r²SCAN", "starting_structure": "an ordered model of a disordered alloy, made by putting other elements into a structure from the Materials Project or the Crystallography Open Database and relaxing it with the learned potential PET-OMat"}, "ground_state": {"method": "r²SCAN", "program": "dft", "energy_above_hull_meV_per_atom": 0, "band_gap_eV": 4.43, "band_gap_with_spin_orbit_eV": 4.43, "magnetic_order": "none"}, "notes_on_the_results": {"notes": ["On 18 k-points, with the screening and the empty bands cut off at 100 eV, G₀W₀'s gap is an unconverged 5.62 eV. Extrapolating the mesh, from 12 and 18 points, changes that by 0.00 eV. Extrapolating the basis, by runs with harder PAW files and cutoffs of up to 260 eV on a coarser mesh, and by a remainder that is fitted to higher cutoffs in small cells, changes it by +0.36 eV. The numerical error is about ±0.09 eV, mostly from the basis.", "Spin–orbit coupling changes r²SCAN's gap by under 0.02 eV."]}, "run_times": {"this_property": ["G₀W₀@r²SCAN quasiparticle energies with their ground state, 3 runs (24 atoms): from 40 s (4 k-points, 1,478 bands, 165 eV screening cutoff) to 52 s (12 k-points, 770 bands, 100 eV screening cutoff) on 16 vCPUs (AMD EPYC), summing to 2.4 min.", "G₀W₀@r²SCAN quasiparticle energies with their ground state, 2 runs (24 atoms, 4 k-points): 34 s (770 bands, 100 eV screening cutoff) and 1.9 min (818 bands, 105 eV screening cutoff) on 4 vCPUs.", "G₀W₀@r²SCAN quasiparticle energies with their ground state (24 atoms, 4 k-points, 2,789 bands, 260 eV screening cutoff): 98 s on 60 vCPUs (Intel Xeon).", "r²SCAN single point with band energies (24 atoms, 40 k-points, bands at 12 k-points): 7 s on 16 vCPUs (AMD EPYC).", "r²SCAN single point with band energies (24 atoms, 40 k-points, bands at 1 k-point): 23 s on 4 vCPUs (AMD EPYC).", "r²SCAN+SOC single point with band energies (24 atoms, 40 k-points, with a search for the band edges over many further k-points): 47 s on 16 vCPUs (AMD EPYC).", "Together these used 2.7 vCPU-hours."]}}